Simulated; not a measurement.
{"formula": "MgTe", "space_group": "P6_3/mmc", "property": "lattice thermal conductivity", "of": {"temperature_K": 300}, "method": {"name": "the phonons' Boltzmann equation with three-phonon, four-phonon and isotope scattering, and wave-like tunnelling between branches, on forces from r²SCAN+rVV10", "program": "The DFT code, phono3py 4.13 and FourPhonon 1.3, with our own scripts for the force constants", "known_error": "In our test of r²SCAN near 300 K on 7 crystals with such strongly damped phonons, it was typically a factor of 1.4 from the measured value, and mostly too low."}, "notes": ["The conductivity is a mean over directions, for the perfect lattice as it is at 0 K, whether or not that survives to this temperature.", "The force constants were fitted to the forces in 84 randomly displaced supercells, with Born charges found by perturbation theory with r²SCAN.", "The strongest bonds set the cubic forces' share, which says little of a loosely held atom.", "The carriers' medians are weighted by the heat that each mode carries, and that of the free path needn't be the product of the other two. These medians follow whichever modes still carry the heat, so more scattering can raise them.", "Branches are counted from the lowest at each wavevector.", "The phonons' mesh has 3,971 wavevectors, and a listed mode's share of the heat is that of all its equivalent wavevectors together. The modes nearest Γ also stand for the longer waves that the mesh misses, so their shares, and those of the lowest frequencies, depend on the mesh.", "Tunnelling between branches is in the conductivity, and is left out of the shares of the heat and of the medians. Tunnelling isn't calculated again for any figure in grains, with one isotope or without four-phonon scattering.", "The grains' walls are taken to scatter every phonon.", "Wavevectors q are in the reciprocal axes of the conventional cell.", "The values leave out spin–orbit coupling.", "The remaining notes are on the crystal's structure and ground state.", "The gap in r²SCAN+rVV10 is typically 20 to 30% too narrow, by our tests.", "With spin–orbit coupling a gap in r²SCAN+rVV10 is usually too narrow, so it needn't be nearer the real one than the gap without."], "caution": "Some of these results are doubtful; see the notes after them.", "values": {"conductivity_W_per_m_K": 2.9, "conductivity_by_axis_W_per_m_K": {"a": 2.5, "b": 2.5, "c": 3.8}, "isotopically_pure_conductivity_W_per_m_K": 3.0, "conductivity_in_100_nm_grains_W_per_m_K": 2.3, "lattice_thermal_diffusivity_mm2_per_s": 1.9, "isochoric_heat_capacity_MJ_per_m3_K": 1.52, "heat_carriers": {"median_free_path_nm": 14, "median_speed_km_per_s": 2.2, "median_lifetime_ps": 6.0, "percent_of_heat_capacity_that_carries_half_the_heat": 3.1}, "frequency_below_which_heat_is_carried_cm-1": {"50%": 59, "90%": 110}, "percent_of_heat_by_frequency_cm-1": {"0 to 20": 6, "20 to 40": 24, "40 to 60": 22, "60 to 80": 21, "80 to 100": 13, "100 to 120": 8, "120 to 140": 0, "140 to 160": 0, "160 to 180": 2, "over 180": 4}, "percent_of_heat_by_branch": {"1": 16, "2": 29, "3": 31, "4": 7, "5": 8, "6": 4, "7 to 12": 7}, "modes_that_carry_the_most_heat": [{"branch": 3, "at": "q = (0, 0, 1/11)", "equivalent_wavevectors": 2, "frequency_cm-1": 21, "speed_km_per_s": 4.6, "lifetime_ps": 140, "percent_of_heat": 4.1}, {"branch": 2, "at": "q = (1/19, 0, 1/11)", "equivalent_wavevectors": 12, "frequency_cm-1": 17, "speed_km_per_s": 2.5, "lifetime_ps": 83, "percent_of_heat": 3.6}, {"branch": 3, "at": "q = (1/19, 0, 0)", "equivalent_wavevectors": 6, "frequency_cm-1": 21, "speed_km_per_s": 4.2, "lifetime_ps": 42, "percent_of_heat": 2.9}, {"branch": 3, "at": "q = (1/19, 0, 1/11)", "equivalent_wavevectors": 12, "frequency_cm-1": 27, "speed_km_per_s": 4.1, "lifetime_ps": 18, "percent_of_heat": 2.0}, {"branch": 3, "at": "q = (1/19, 1/19, 0)", "equivalent_wavevectors": 6, "frequency_cm-1": 35, "speed_km_per_s": 4.0, "lifetime_ps": 29, "percent_of_heat": 1.4}, {"branch": 2, "at": "q = (1/19, 1/19, 2/11)", "equivalent_wavevectors": 12, "frequency_cm-1": 31, "speed_km_per_s": 2.3, "lifetime_ps": 48, "percent_of_heat": 1.3}, {"branch": 3, "at": "q = (1/19, 0, 2/11)", "equivalent_wavevectors": 12, "frequency_cm-1": 43, "speed_km_per_s": 4.1, "lifetime_ps": 14, "percent_of_heat": 1.3}, {"branch": 2, "at": "q = (2/19, 0, 2/11)", "equivalent_wavevectors": 12, "frequency_cm-1": 33, "speed_km_per_s": 2.3, "lifetime_ps": 43, "percent_of_heat": 1.1}], "heat_capacity_weighted_anharmonic_linewidth_percent_of_frequency": 4.6, "cubic_forces_at_classical_thermal_displacements_percent_of_harmonic": 21, "four_phonon_percent_of_heat_carrying_phonons_scattering": 8, "tunnelling_percent_of_conductivity": 5}, "structure": {"cell": {"a": 4.191, "c": 6.839}, "sites": [["Mg", "2a", 0, 0, 0], ["Te", "2c", "1/3", "2/3", 0.25]], "relaxed_in": "r²SCAN+rVV10", "starting_structure": "a calculated one from the Open Quantum Materials Database"}, "ground_state": {"method": "r²SCAN+rVV10", "program": "dft", "energy_above_hull_meV_per_atom": 23, "magnetic_order": "none"}, "notes_on_the_results": {"notes": ["The conductivity would be 9% higher without four-phonon scattering, and unchanged in the relaxation-time approximation.", "Our own correction for the longest sound waves, which phono3py's mesh samples poorly, gives 6% of the conductivity.", "At 300 K its phonons are strongly damped. Heat then also shifts their frequencies, which is left out, and can change the value by a third or more.", "A separate calculation of its harmonic spectrum, by frozen waves, found no imaginary mode at its own wavevectors.", "The remaining notes are on the crystal's structure and ground state.", "The crystal lies 23 meV per atom above another structure of this formula, a measured one (COD 1538744) in space group P6_3mc."]}, "run_times": {"this_property": ["Drawing of randomly displaced supercells: 1 s on 4 vCPUs (AMD EPYC).", "r²SCAN+rVV10 single point, 38 runs: from 5 s to 44 s (both of those: 32 atoms, 2×2×2 k-mesh) on 16 vCPUs, summing to 7.2 min.", "r²SCAN+rVV10 single point, 50 runs: from 8 s (16 atoms, 2×2×2 k-mesh) to 25 s (28 atoms, 8 k-points) on 4 vCPUs, summing to 12 min.", "r²SCAN DFPT permittivity and Born charges with their ground state (4 atoms, 196 k-points, 600-point k-mesh for the density and further k-points of its own for the field's response): 27 s on 4 vCPUs (AMD EPYC).", "phono3py and FourPhonon, phonon Boltzmann transport with three-phonon scattering and randomly sampled four-phonon processes, after a fit of force constants to given forces (4 atoms, 3,971 three-phonon q-points): 3.3 min on 16 vCPUs (AMD EPYC).", "Together these used 3.6 vCPU-hours."]}}